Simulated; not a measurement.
{"formula": "SrBi2Ta2O9", "space_group": "I4/mmm", "property": "surface energy and band edges", "of": {"face": "(1 0 3)", "termination": "half a plane of SrO2, with TaO3 at 0.84 Å beneath it as cut"}, "method": {"name": "r²SCAN on a slab, with HSE06 for the band edges that are marked so", "program": "dft", "known_error": "In our tests on ten faces, ionisation energies were on average 0.4 eV off in HSE06 and 0.8 in r²SCAN, and up to 1.1 and 1.7 too low (MgO), and seven faces' affinities 0.3 and 0.4 eV off on average, and up to 0.9 and 1.2; the surface energy is untested."}, "notes": ["The band edges are the crystal's own, and leave out the face's states in the gap.", "The cut leaves half of one plane on each side, and a face that ends in a whole plane can have very different values.", "The cut breaks 11.3 Sr–O (2.73 to 2.76 Å), 3.8 Bi–O (2.30 Å) and 3.8 Ta–O (1.96 Å) bonds per nm², besides 7.5 Bi–O (2.92 Å) contacts, for the two new faces together.", "The slab is bare and stoichiometric. A learned potential (PET-OMat) chose its cut and starting positions, from which r²SCAN relaxed it, with its middle held. A reconstruction may have been missed.", "The remaining notes are on the crystal's structure and ground state.", "A real form can lie above another if it is made at high pressure or temperature. DFT can also misrank two forms, as r²SCAN puts rutile above anatase, and hcp Co above bcc.", "With spin–orbit coupling a gap in r²SCAN is usually too narrow, so it needn't be nearer the real one than the gap without."], "caution": "Some of these results are doubtful; see the notes after them.", "values": {"surface_energy_J_per_m2": null, "ionisation_energy_eV": 5.76, "electron_affinity_eV": 3.06, "ionisation_energy_hse06_eV": 6.47, "electron_affinity_hse06_eV": 2.88, "gap_at_face_eV": 2.57, "filled_surface_states_above_valence_top_eV": 0.12, "tensile_surface_stress_averaged_over_directions_N_per_m": 0.0, "outer_atoms_move_out_from_slab_middle_A": {"O": -0.43, "Sr": -0.24}}, "measured": ["Measured on SrBi2Ta2O9 (Cmc21): electron affinity 3.4 eV (film, XPS)."], "structure": {"cell": {"a": 3.905, "c": 24.673}, "sites": [["Sr", "2a", 0, 0, 0], ["Bi", "4e", 0, 0, 0.2005], ["Ta", "4e", 0, 0, 0.4138], ["O", "2b", 0, 0, 0.5], ["O", "4d", 0, 0.5, 0.25], ["O", "4e", 0, 0, 0.3377], ["O", "8g", 0, 0.5, 0.0774]], "relaxed_in": "r²SCAN", "starting_structure": "a calculated one from the Materials Project", "slab": {"atoms": 140, "thickness_A": 17.6, "surface_cell": {"a": 7.81, "b": 13.8, "gamma": 98.1}}}, "ground_state": {"method": "r²SCAN", "program": "dft", "energy_above_hull_meV_per_atom": 21, "magnetic_order": "none"}, "notes_on_the_results": {"notes": ["Relaxed in a learned potential, the crystal would itself distort in this face's cell. That may have lowered the surface energy by up to 0.15 J/m², so it isn't given as a value. The slab's free planes may have distorted too, so its other values are less sure.", "The surface energy isn't converged with thickness: a thinner slab gives 1.11 J/m².", "The surface stress isn't converged with thickness: a thinner slab gives 1.4 N/m.", "The values leave out spin–orbit coupling, which takes the crystal's gap from 2.70 to 2.27 eV, and can move both band edges.", "Another cut of this face, which the learned potential puts about as low or lower, wasn't calculated to the end or failed a check.", "The remaining notes are on the crystal's structure and ground state.", "The crystal lies 21 meV per atom above another structure of this formula, a measured one (COD 1525918) in space group Cmc2_1.", "Without spin–orbit coupling, a wide gap in r²SCAN of an oxide of Bi is typically within about 10% of the measured edge of absorption."]}, "run_times": {"this_property": ["The learned potential PET-OMat, first guess at the structure, which DFT may not use (14 atoms): 9 s on 4 vCPUs (Intel Xeon).", "The learned potential PET-OMat, screening and relaxations of candidate slabs, 4 runs (at most 128 atoms): from 2.0 min (1 face) to 11 min (13 faces) on 16 vCPUs, summing to 22 min.", "r²SCAN single point, 18 runs: from 16 s (84 atoms, 2 k-points, cell with vacuum) to 4.1 min (70 atoms, 70 k-points, cell with vacuum) on 16 vCPUs, summing to 23 min.", "r²SCAN single point, 10 runs: from 7 s (14 atoms, 16 k-points, cell with vacuum) to 25 s (28 atoms, 36 k-points, cell with vacuum) on 4 vCPUs (AMD EPYC), summing to 2.6 min.", "r²SCAN relaxation in a fixed cell, 7 runs (cell with vacuum): from 11 s (28 atoms, 25 k-points, 4 steps) to 4.3 min (140 atoms, 6 k-points, 10 steps) on 16 vCPUs (AMD EPYC), summing to 15 min.", "r²SCAN relaxation in a fixed cell (14 atoms, 25 k-points, cell with vacuum, 6 steps): 10 s on 4 vCPUs (AMD EPYC).", "r²SCAN single point with band energies, 4 runs (cell with vacuum): from 22 s (28 atoms, 36 k-points, bands at 23 k-points) to 9.4 min (140 atoms, 6 k-points, bands at 17 k-points) on 16 vCPUs, summing to 16 min.", "r²SCAN single point with band energies (14 atoms, 49 k-points, bands at 1 k-point): 7 s on 4 vCPUs (AMD EPYC).", "HSE06 single point with band energies (14 atoms, 49 k-points, bands at 4 k-points): 13 s on 16 vCPUs (AMD EPYC).", "HSE06 single point, 2 runs (cell with vacuum): 31 s (14 atoms, 16 k-points) and 25 min (84 atoms, 2 k-points) on 16 vCPUs (AMD EPYC).", "HSE06 single point (84 atoms, 2 k-points, cell with vacuum): 40 min on 32 vCPUs (Intel Xeon).", "Together these used 49 vCPU-hours.", "These runs were for 7 cuts of its faces together."]}}